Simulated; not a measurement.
{"material": "amorphous SiO₂/largely crystalline HfO₂ with an oxide layer of 50% Sc and 50% W", "family": "dipole layers between amorphous silica and largely crystalline hafnia", "design": {"dopant": "W", "codopant": "Sc", "share": 50}, "added_cations_1e14_per_cm2": {"Sc": 3.63, "W": 3.63}, "method": "Learned potentials made this structure. NEP89 quenched the two films, and PET-MAD relaxed them, and then, with every mass set to 25 u, melted the middle of the stack at 5000 K, held it at 3200 K for 4.5 ps, cooled it to 1400 K in 9 ps and then to 100 K, and relaxed it. r²SCAN at 500 eV (PAW, Γ point, dipole correction) then relaxed it for up to 12 steps, towards 0.12 eV/Å. Atoms tagged 0 stayed where the potentials put them, and those tagged 2 moved as one body. The undoped stacks' and crystalline oxides' values were calculated beforehand in the DFT code, with the same PAW files. A threshold shift is the vacuum step of a blank, which is the same stack with a layer of HfO₂, less this stack's.", "check_against_measurements": "This method missed its check: for six elements, differences between mean shifts were 0.32 V off, where 0.25 was allowed and predicting no change gives 0.44. That supports a large change's direction, and not its size. The other quantities are unchecked. Measured with Sc alone, in other stacks: −0.05 V for a whole film of its oxide, with fixed charge taken out (Adachi et al., ECS Transactions 11(4), 157, 2007). No measured shift was compared for W.", "limits": "There is no silicon channel, gate metal or fixed charge, and the layer was put at the interface by hand. The potentials have no explicit long-range electrostatics. PET-MAD's energies favour large dipoles more than r²SCAN's do, so it probably exaggerates differences between layers. The slab's free faces can set its gap. The melt's height is fixed by an assumed volume for each oxide, which the added thickness mostly repeats.", "note": "This is one small glass. Its step scatters from glass to glass by 0.6 to 1.2 V, depending on the layer, so only the mean of many is a prediction. A state's shares are as the DFT code divides it among the atoms, and another division would give other shares.", "zero_of_the_shifts": "The blank only adds HfO₂ to HfO₂, which should shift nothing, yet its vacuum step lies 0.26 ± 0.05 V from that of the stack with no layer, for an unknown cause. So the zero of these shifts is unsure by about that much, and those from the blank were mostly more negative than the measured ones. This layer's mean shift is negative from the blank and positive from the stack with no layer, so the calculation doesn't show which way it moves a threshold.", "threshold_shift_of_all_cells_V": {"mean": -0.121, "standard_error": 0.074, "cells": 128, "mean_from_the_stack_with_no_layer": 0.144}, "r2SCAN": {"vacuum_step_hafnia_less_silica_eV": -1.292, "slab_gap_eV": 3.32, "highest_filled_state_shares": {"Si": 0.0, "O": 0.94, "Hf": 0.04, "W": 0.0, "Sc": 0.02}, "lowest_empty_state_shares": {"Si": 0.01, "O": 0.41, "Hf": 0.02, "W": 0.51, "Sc": 0.05}, "threshold_shift_V": -0.248, "largest_force_left_eV_per_angstrom": 0.134, "dopants": {"Sc": {"effective_coordination_number": 5.68, "oxygen_bond_angstrom": 2.109, "share_of_its_oxygens_on_Si": 0.32, "share_of_its_oxygens_on_Hf": 0.5}, "W": {"effective_coordination_number": 4.11, "oxygen_bond_angstrom": 1.806, "share_of_its_oxygens_on_Si": 0.12, "share_of_its_oxygens_on_Hf": 0.47}}, "Si_O_Si_bridges": 44, "oxygens_on_one_Si": 8, "O_O_bonds": 0}, "structure_from_the_learned_potentials": {"cell_angstrom": [10.5, 10.5, 30.0], "elements": "Si O Si O O O O Si Si Si O Si Si O O O O O Si O O O Si Si O O Si O O Si Si O Si O O O O O Si O O Si O O O O O Si Si O O O O Si Si O O O O O O Si Si O O O O Si O Si O O O Hf Hf O Hf Hf O Hf Hf O O O O O O O O O Hf Hf Hf O O O O O O O Hf Hf Hf Hf O O O O Hf O O O Hf O O Hf O O O O O Hf O O O O O Hf O O O O Hf O Hf Hf Hf Hf O O O O O Hf O W O O Sc O O O O O W O W O O Sc O Sc O O Sc O O W O O", "tags": "11111001000011011001110101010110000100111000010100101100000111001011101122211121121121111122211112121112121211111212221211212212111211111211122111111111111111111111111111", "positions_angstrom": [[6.295, 6.866, 9.652], [7.885, 9.824, 11.946], [1.633, 4.057, 10.611], [3.748, 1.995, 12.033], [7.12, 0.36, 9.714], [4.228, 0.771, 6.043], [3.615, 0.023, 8.397], [0.08, 6.582, 10.226], [8.544, 1.323, 6.158], [1.654, 8.799, 6.663], [7.317, 7.693, 6.14], [6.32, 3.353, 6.195], [8.03, 5.876, 11.745], [7.465, 3.206, 9.957], [10.498, 6.438, 8.584], [6.639, 5.931, 10.933], [9.069, 6.714, 10.861], [3.289, 8.769, 6.494], [4.272, 9.977, 7.012], [6.525, 8.389, 10.156], [10.369, 10.175, 12.613], [1.513, 5.212, 15.003], [1.027, 1.058, 5.874], [6.03, 3.089, 9.193], [3.034, 5.487, 8.06], [5.106, 2.003, 9.926], [7.544, 6.204, 6.782], [0.991, 7.776, 10.762], [8.376, 9.32, 8.023], [5.192, 1.64, 11.483], [7.81, 2.942, 11.539], [3.107, 3.1, 7.169], [0.102, 6.146, 7.004], [7.594, 2.522, 5.61], [7.888, 10.376, 5.743], [8.916, 1.816, 11.82], [9.104, 5.886, 6.475], [1.35, 9.315, 8.204], [2.308, 1.365, 11.578], [9.652, 0.061, 10.075], [0.52, 5.163, 10.917], [2.081, 4.222, 7.704], [1.308, 1.248, 7.48], [0.946, 4.78, 6.697], [2.177, 1.953, 5.096], [1.454, 2.774, 11.607], [8.712, 1.345, 7.803], [6.689, 9.798, 10.869], [7.343, 9.203, 6.743], [6.665, 4.953, 6.202], [6.398, 2.432, 12.195], [1.139, 9.95, 5.616], [5.363, 10.467, 11.627], [3.955, 5.417, 9.391], [8.544, 0.18, 8.927], [5.803, 9.532, 7.135], [6.145, 2.661, 7.673], [0.892, 7.412, 6.354], [7.179, 6.339, 8.361], [8.344, 4.345, 12.136], [1.436, 3.605, 9.061], [9.24, 0.225, 11.682], [2.012, 0.276, 8.591], [4.918, 3.121, 5.358], [3.097, 4.825, 10.646], [10.025, 1.533, 5.514], [1.938, 0.798, 10.101], [2.885, 8.191, 15.439], [5.233, 4.471, 9.175], [3.613, 2.255, 5.869], [4.673, 6.86, 9.503], [6.271, 10.033, 16.37], [2.09, 9.716, 23.055], [9.096, 8.044, 24.186], [0.357, 5.608, 22.577], [2.215, 1.519, 20.01], [9.14, 2.66, 21.921], [1.629, 3.976, 16.646], [9.105, 4.618, 23.083], [0.176, 5.229, 19.197], [5.701, 7.893, 20.416], [7.346, 6.799, 24.313], [3.931, 1.293, 21.787], [7.385, 1.245, 21.804], [5.594, 1.652, 23.76], [5.714, 9.776, 19.221], [7.33, 6.526, 20.643], [5.357, 4.563, 18.954], [2.616, 2.359, 15.765], [9.213, 10.187, 16.323], [3.837, 0.317, 23.592], [7.338, 0.316, 23.604], [5.593, 8.053, 24.179], [7.372, 9.089, 20.971], [0.085, 6.362, 20.786], [9.235, 5.413, 15.107], [3.936, 9.101, 21.016], [3.848, 9.239, 24.896], [1.684, 3.804, 18.91], [9.096, 1.648, 23.776], [0.444, 1.738, 18.917], [3.42, 4.864, 19.38], [10.212, 8.944, 17.721], [3.856, 5.611, 22.576], [3.988, 6.388, 20.665], [2.095, 1.652, 23.758], [7.464, 1.653, 17.919], [2.085, 7.145, 22.379], [7.094, 3.526, 18.894], [3.766, 3.794, 21.233], [9.067, 1.813, 19.937], [8.672, 9.57, 18.882], [2.048, 2.586, 21.904], [5.607, 4.625, 23.073], [0.236, 2.671, 17.21], [0.335, 0.314, 23.603], [5.587, 7.144, 22.373], [3.846, 6.797, 24.316], [4.784, 1.019, 14.422], [0.342, 9.234, 24.904], [2.033, 6.373, 19.135], [7.407, 0.347, 19.87], [7.336, 9.237, 24.904], [4.132, 0.764, 17.737], [2.106, 4.622, 23.074], [0.347, 6.793, 24.322], [7.322, 3.74, 21.242], [7.361, 5.609, 22.575], [0.353, 3.789, 21.242], [7.721, 6.649, 13.174], [7.022, 4.696, 17.16], [5.595, 9.717, 23.044], [3.918, 0.317, 19.808], [0.44, 8.77, 20.01], [5.267, 5.718, 17.046], [9.03, 7.909, 20.445], [5.605, 2.684, 21.92], [2.092, 8.048, 24.184], [0.74, 0.092, 18.012], [0.251, 5.433, 17.169], [0.333, 1.369, 21.86], [9.099, 7.141, 22.378], [9.09, 9.712, 23.058], [2.26, 7.997, 20.309], [0.161, 7.286, 13.558], [7.7, 0.622, 16.376], [9.564, 7.62, 16.216], [2.785, 8.211, 13.803], [4.682, 9.036, 17.45], [5.205, 2.88, 16.393], [5.404, 7.232, 18.422], [6.939, 7.115, 16.068], [7.665, 1.586, 14.977], [2.402, 0.01, 12.498], [6.381, 6.948, 14.377], [9.414, 7.052, 18.646], [4.179, 1.545, 16.052], [1.452, 7.866, 16.116], [5.536, 8.368, 13.737], [8.642, 5.888, 17.063], [3.087, 9.132, 18.758], [4.069, 9.882, 13.557], [8.858, 4.44, 18.92], [4.126, 7.373, 16.15], [1.166, 8.721, 12.47], [3.479, 9.72, 15.679], [5.778, 1.882, 19.959], [0.169, 6.486, 15.128], [5.369, 5.546, 14.632], [3.437, 4.855, 17.282]]}, "structure_after_r2SCAN": {"cell_angstrom": [10.5, 10.5, 30.0], "elements": "Si O Si O O O O Si Si Si O Si Si O O O O O Si O O O Si Si O O Si O O Si Si O Si O O O O O Si O O Si O O O O O Si Si O O O O Si Si O O O O O O Si Si O O O O Si O Si O O O Hf Hf O Hf Hf O Hf Hf O O O O O O O O O Hf Hf Hf O O O O O O O Hf Hf Hf Hf O O O O Hf O O O Hf O O Hf O O O O O Hf O O O O O Hf O O O O Hf O Hf Hf Hf Hf O O O O O Hf O W O O Sc O O O O O W O W O O Sc O Sc O O Sc O O W O O", "tags": "11111001000011011001110101010110000100111000010100101100000111001011101122211121121121111122211112121112121211111212221211212212111211111211122111111111111111111111111111", "positions_angstrom": [[6.292, 6.88, 9.648], [7.826, 9.862, 11.945], [1.623, 4.095, 10.605], [3.716, 2.041, 11.977], [7.11, 0.379, 9.688], [4.228, 0.771, 6.043], [3.615, 0.023, 8.397], [0.062, 6.612, 10.222], [8.544, 1.323, 6.158], [1.654, 8.799, 6.663], [7.317, 7.693, 6.14], [6.32, 3.353, 6.195], [8.012, 5.908, 11.761], [7.463, 3.229, 9.957], [10.498, 6.438, 8.584], [6.618, 5.97, 10.953], [9.05, 6.728, 10.854], [3.289, 8.769, 6.494], [4.272, 9.977, 7.012], [6.512, 8.411, 10.139], [10.295, 10.163, 12.658], [1.598, 5.331, 15.057], [1.027, 1.058, 5.874], [6.034, 3.11, 9.188], [3.034, 5.487, 8.06], [5.094, 2.028, 9.9], [7.544, 6.204, 6.782], [0.951, 7.826, 10.756], [8.376, 9.32, 8.023], [5.164, 1.674, 11.456], [7.796, 2.966, 11.545], [3.107, 3.1, 7.169], [0.102, 6.146, 7.004], [7.594, 2.522, 5.61], [7.888, 10.376, 5.743], [8.893, 1.83, 11.824], [9.104, 5.886, 6.475], [1.35, 9.315, 8.204], [2.272, 1.415, 11.549], [9.631, 0.054, 10.095], [0.52, 5.204, 10.914], [2.081, 4.222, 7.704], [1.308, 1.248, 7.48], [0.946, 4.78, 6.697], [2.177, 1.953, 5.096], [1.418, 2.816, 11.598], [8.712, 1.345, 7.803], [6.656, 9.828, 10.841], [7.343, 9.203, 6.743], [6.665, 4.953, 6.202], [6.372, 2.455, 12.173], [1.139, 9.95, 5.616], [5.321, 10.5, 11.579], [3.957, 5.43, 9.387], [8.544, 0.18, 8.927], [5.803, 9.532, 7.135], [6.145, 2.661, 7.673], [0.892, 7.412, 6.354], [7.179, 6.339, 8.361], [8.319, 4.373, 12.145], [1.431, 3.623, 9.062], [9.2, 0.235, 11.694], [2.012, 0.276, 8.591], [4.918, 3.121, 5.358], [3.093, 4.848, 10.64], [10.025, 1.533, 5.514], [1.91, 0.83, 10.082], [2.844, 8.411, 15.485], [5.243, 4.495, 9.171], [3.613, 2.255, 5.869], [4.668, 6.875, 9.498], [5.976, 10.517, 16.309], [2.128, 10.007, 23.116], [9.134, 8.335, 24.246], [0.395, 5.899, 22.638], [2.203, 1.738, 20.044], [9.188, 2.953, 21.99], [1.762, 4.171, 16.755], [9.144, 4.909, 23.144], [0.257, 5.491, 19.237], [5.779, 8.19, 20.498], [7.385, 7.09, 24.374], [3.963, 1.606, 21.841], [7.407, 1.545, 21.869], [5.632, 1.943, 23.821], [5.746, 10.079, 19.272], [7.356, 6.823, 20.706], [5.423, 4.89, 19.038], [2.822, 2.646, 15.842], [8.802, 10.432, 16.327], [3.875, 0.608, 23.653], [7.376, 0.607, 23.665], [5.632, 8.344, 24.24], [7.427, 9.402, 21.05], [0.063, 6.606, 20.824], [9.306, 5.459, 15.164], [3.976, 9.416, 21.122], [3.887, 9.53, 24.956], [1.783, 4.134, 19.005], [9.135, 1.939, 23.836], [0.462, 1.729, 18.965], [3.474, 5.197, 19.455], [9.948, 9.174, 17.483], [3.895, 5.902, 22.636], [4.029, 6.702, 20.747], [2.134, 1.943, 23.818], [7.558, 1.973, 17.971], [2.123, 7.436, 22.44], [7.131, 3.835, 18.976], [3.8, 4.095, 21.284], [9.12, 2.071, 20.011], [8.735, 9.85, 18.977], [2.079, 2.876, 21.961], [5.645, 4.916, 23.133], [0.426, 2.803, 17.356], [0.374, 0.605, 23.664], [5.625, 7.436, 22.434], [3.884, 7.088, 24.377], [4.659, 1.157, 14.306], [0.38, 9.525, 24.965], [2.052, 6.69, 19.23], [7.45, 0.631, 19.932], [7.374, 9.528, 24.965], [4.01, 0.969, 17.803], [2.144, 4.913, 23.135], [0.385, 7.084, 24.383], [7.374, 4.04, 21.298], [7.4, 5.9, 22.636], [0.398, 4.077, 21.334], [7.724, 6.695, 13.188], [7.019, 4.941, 17.185], [5.634, 10.008, 23.104], [3.95, 0.592, 19.878], [0.489, 9.139, 20.58], [5.316, 6.052, 17.136], [9.161, 8.258, 20.513], [5.648, 2.974, 21.987], [2.131, 8.339, 24.245], [0.69, 0.098, 17.978], [0.324, 5.636, 17.201], [0.373, 1.661, 21.93], [9.137, 7.432, 22.438], [9.128, 10.003, 23.119], [2.283, 8.309, 20.449], [0.204, 7.276, 13.524], [7.446, 1.109, 16.324], [9.486, 7.739, 16.084], [2.794, 8.356, 13.85], [4.608, 9.3, 17.549], [5.54, 2.675, 16.382], [5.429, 7.55, 18.495], [6.919, 7.364, 16.096], [7.704, 2.007, 14.901], [2.343, 0.071, 12.472], [6.412, 7.126, 14.395], [9.537, 7.42, 18.636], [4.237, 1.573, 16.036], [1.384, 8.037, 16.072], [5.572, 8.542, 13.752], [8.701, 6.054, 17.099], [3.091, 9.395, 18.876], [4.038, 9.993, 13.502], [8.892, 4.768, 18.915], [4.067, 7.647, 16.268], [1.148, 8.77, 12.461], [3.377, 9.964, 15.71], [5.843, 2.205, 20.005], [0.223, 6.555, 15.133], [5.325, 5.8, 14.688], [3.541, 5.093, 17.348]]}, "run_times": ["melt and quench of 2 cells with the learned potential PET-MAD, 64 runs (170 atoms): 4,254 to 5,451 s each on 4 vCPUs (AMD EPYC).", "r²SCAN relaxation, 128 runs (170 atoms): 150 to 1,060 s each on 16 vCPUs (AMD EPYC, Intel Xeon).", "HSE06 single point, 4 runs (170 atoms): 448 to 1,343 s each on 16 vCPUs (AMD EPYC, Intel Xeon)."]}